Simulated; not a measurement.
{"formula": "AgPO4", "space_group": "C2/c", "property": "dielectric response", "method": {"name": "r²SCAN perturbation theory, at 0 K", "program": "dft", "known_error": "In our tests against measurements, in r²SCAN, electronic permittivities over 5, in transition metals' compounds, were typically 16% too high (12 crystals), and static ones under 20 in those compounds were 13% off (10, mostly measured at room temperature)."}, "notes": ["In our tests on crystals that have gaps under 1.5 eV and no Pb or Bi, the electronic permittivity was up to 40% off.", "The indices and the reflectance, at normal incidence, hold well below the gap and above the vibrations, and the polarisability is by Clausius and Mossotti's relation. A single permittivity is a mean over directions, and the single index and the reflectance follow from the mean electronic permittivity. The principal indices are listed lowest first, and the birefringence is their spread.", "Tensors have x along a and y in the plane of a and b, and a Born tensor is that of the atom at its site's listed position, with a row for each direction of the field. An element's sites are numbered in the structure's order.", "The listed frequencies are harmonic, at Γ and transverse, with each degenerate set given once. Stability away from Γ wasn't calculated.", "The remaining notes are on the crystal's structure and ground state.", "In our tests on oxides and fluorides of Cu or Ag that is beyond divalent, the gap in r²SCAN was typically 45 to 65% narrower than HSE06's, which may itself be too wide."], "caution": "Some of these results are doubtful; see the notes after them.", "values": {"static_permittivity": 7.94, "electronic_permittivity": 5.33, "ionic_permittivity": 2.61, "refractive_index": 2.31, "principal_refractive_indices": [2.177, 2.222, 2.516], "birefringence": 0.339, "reflectance_below_the_gap": 0.157, "electronic_polarisability_Å3_per_formula_unit": 11.6, "static_permittivity_tensor": [[8.06, 0, -0.84], [0, 7.22, 0], [-0.84, 0, 8.55]], "electronic_permittivity_tensor": [[5.37, 0, -0.65], [0, 4.74, 0], [-0.65, 0, 5.89]], "born_charges_e": [{"site": "Ag", "mean": 2.48, "tensor": [[2.9, 0.74, -0.04], [1.63, 1.9, 0.25], [-0.56, 0.32, 2.64]]}, {"site": "P", "mean": 4.46, "tensor": [[4.39, 0, -3.28], [0, 4.48, 0], [3.09, 0, 4.49]]}, {"site": "O1", "mean": -1.82, "tensor": [[-1.97, -0.52, 1.55], [-0.34, -1.48, 1.16], [0.23, 0.95, -2.02]]}, {"site": "O2", "mean": -1.65, "tensor": [[-1.68, -0.76, 0.1], [-1.15, -1.71, -0.44], [-1.5, -0.82, -1.55]]}], "infrared_active_frequencies_cm-1": [110, 126, 159, 206, 226, 263, 325, 347, 392, 414, 518, 589, 625, 646, 927, 948, 950, 994], "permittivity_that_each_adds": [0.09, 0.0, 0.08, 0.16, 0.02, 0.33, 0.0, 0.18, 0.27, 0.03, 0.03, 0.08, 0.0, 0.19, 0.28, 0.07, 0.46, 0.33], "other_optical_frequencies_cm-1": [134, 151, 198, 267, 308, 322, 365, 476, 561, 571, 596, 927, 959, 1016, 1058], "highest_polar_longitudinal_frequency_cm-1": 1095}, "structure": {"cell": {"a": 7.785, "b": 5.652, "c": 7.56, "beta": 97.63}, "sites": [["Ag", "4c", 0.25, 0.25, 0], ["P", "4e", 0, 0.0847, 0.25], ["O", "8f", 0.0176, 0.2373, 0.0835], ["O", "8f", 0.1692, 0.0601, 0.782]], "relaxed_in": "r²SCAN", "starting_structure": "a calculated one from the Alexandria database"}, "ground_state": {"method": "r²SCAN", "program": "dft", "energy_above_hull_meV_per_atom": 47, "magnetic_order": "none"}, "notes_on_the_results": {"notes": ["The k-mesh may be coarse for the vibrations. It wasn't refined further, since a small error in their forces would change the static permittivity by under 4%.", "The least direct gap is only 1.24 eV in r²SCAN, whose gaps are usually too narrow, so the electronic permittivity and the figures that grow with it may be too large. In our tests r²SCAN's ε∞ was 7% above measurement in GaAs, but 29% in Cu₂O, whose band edge has d states.", "Of the 2.61 that the ions add to the mean permittivity, 0.46 comes from the vibration at 950 cm⁻¹ (kinetic energy 63% O and 37% P), 0.33 from that at 263 cm⁻¹ (55% Ag and 41% O) and 0.33 from that at 994 cm⁻¹ (64% O and 36% P). The lowest vibration that adds 0.1 or more is at 206 cm⁻¹ (87% O and 12% Ag), and adds 0.16. The polar vibrations' mean frequency, weighted by what each adds and taken over inverse squares, is 377 cm⁻¹. That leaves out those under 159 cm⁻¹, which together add only 0.10.", "The lowest optical vibration's kinetic energy is 81% Ag and 16% O, and the highest one's 60% O and 40% P.", "The structure's symmetry forbids piezoelectricity.", "The remaining notes are on the crystal's structure and ground state.", "Learned potentials relaxed some other structures of this formula and put them higher, and DFT didn't calculate them, so one may still be lower."]}, "run_times": {"this_property": ["r²SCAN DFPT Γ-point phonons, permittivity and Born charges with their ground state (12 atoms, 128 k-points, further k-points of its own for the field's response): 34 s on 16 vCPUs (Intel Xeon)."]}}